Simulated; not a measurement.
{"formula": "CsBiNb2O7", "space_group": "Pmc2_1", "property": "Pockels effect", "method": {"name": "r²SCAN perturbation theory for χ⁽²⁾, the Raman tensors, the Born charges and the vibrations at Γ, in a clamped cell at 0 K and at low optical frequency", "program": "The DFT code, with our own scripts for combining those by Veithen, Gonze and Ghosez's formula", "known_error": "In our tests on ten bulk crystals with gaps over 1.5 eV in r²SCAN, a main entry was typically 16% from the measured one and 0.6 to 1.3 times it, but three or four times off against films of AlN and GaN, and other entries were rougher."}, "notes": ["r is in Voigt's notation, with x, y and z along a, b and c. Symmetry gives the entries that aren't listed, and all change sign in the inverted crystal.", "Each largest value is over all polarisations of the light and directions of the field. The field's sense, which isn't given, is the one that makes r positive, and its parts' signs follow that.", "A field E changes the refractive index n by −n³rE/2.", "Where a cation has a lone pair, as Pb, Bi and Sn can, r²SCAN can greatly overstate the polar distortion, as it did in PbTiO₃ and Sn₂P₂S₆.", "The tests that give the known error had no compound of Bi.", "The values leave out spin–orbit coupling."], "values": {"largest_r_pm_per_V": 16.4, "largest_n3r_pm_per_V": 166, "largest_n3r_over_the_permittivity_along_the_field_pm_per_V": 6.52, "of_the_largest_r": {"light_polarised": "along c", "field": "along c", "electrons_part_pm_per_V": 1.58, "ions_part_pm_per_V": 14.8, "clamped_permittivity_along_the_field": 25.5, "vibrations_that_give_most": [{"frequency_cm-1": 238, "part_pm_per_V": 7.65, "kinetic_energy": "69% on O and 25% on Nb"}, {"frequency_cm-1": 191, "part_pm_per_V": 2.98, "kinetic_energy": "90% on O"}]}, "r_pm_per_V": {"r33": 16.4, "r42": 3.5, "r23": 3.35, "r51": -0.61, "r13": 0.27}, "electrons_parts_pm_per_V": {"r33": 1.58, "r42": 0.29, "r23": 0.28, "r51": -0.02, "r13": -0.02}, "ions_parts_pm_per_V": {"r33": 14.8, "r42": 3.21, "r23": 3.07, "r51": -0.6, "r13": 0.29}, "refractive_indices_for_light_polarised": {"along a": 2.003, "along b": 2.189, "along c": 2.164}}, "structure": {"cell": {"a": 11.539, "b": 5.417, "c": 5.495}, "sites": [["Cs", "2a", 0, 0.2426, 0], ["Bi", "2b", 0.5, 0.223, 0.0585], ["Nb", "4c", 0.2932, 0.2543, 0.4933], ["O", "2b", 0.5, 0.1773, 0.4547], ["O", "4c", 0.1409, 0.2752, 0.4968], ["O", "4c", 0.3169, 0.0547, 0.1737], ["O", "4c", 0.3409, 0.4664, 0.7626]], "relaxed_in": "r²SCAN", "starting_structure": "a calculated one from the Materials Project"}, "ground_state": {"method": "r²SCAN", "program": "dft", "energy_above_hull_meV_per_atom": 0, "magnetic_order": "none"}, "notes_on_the_results": {"notes": ["The electrons' response keeps r²SCAN's own gap, which is about 3.1 eV on its k-mesh, though a mesh can miss the band edges. The cell is clamped, as above its acoustic resonances, so the part that a piezoelectric strain adds is left out.", "The product n³r is largest for about the same light and field as r.", "The ratio of n³r to the clamped permittivity along the field is largest for about the same light and field as r.", "The remaining notes are on the crystal's structure and ground state.", "Without spin–orbit coupling, a wide gap in r²SCAN of an oxide of Bi is typically within about 10% of the measured edge of absorption."]}, "run_times": {"this_property": ["r²SCAN DFPT Raman tensors and χ⁽²⁾ with their ground state (22 atoms, 18 k-points, 32-point k-mesh for the density and further k-points of its own for the field's response): 97 s on 16 vCPUs (AMD EPYC).", "r²SCAN DFPT Γ-point phonons, permittivity and Born charges with their ground state (22 atoms, 36 k-points, further k-points of its own for the field's response): 1.7 min on 16 vCPUs (Intel Xeon).", "Together these used 53 vCPU-minutes."]}}